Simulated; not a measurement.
{"material": "amorphous Si₅₀B₃₁Ti₁₉ oxide", "family": "silicate glasses and oxynitrides", "design": {"base": "Si", "second": "B", "second_percent": 31, "third": "Ti", "third_percent": 19, "fourth": null, "fourth_percent": 0, "nitrogen": 0}, "nominal_atomic_percent": {"B": 10.9, "O": 64.85, "Si": 17.57, "Ti": 6.68}, "method": "One cell of this glass, which learned potentials quenched from the melt and DFT then relaxed. One cell's values scatter about the glass's. Springs kept the hot anions from pairing. So fast a quench leaves more disorder than a real glass has, and the composition may really crystallise or unmix. VASP then calculated the cells in r²SCAN+rVV10 at one k-point, without spin. A cell counts as relaxed if no force is over 0.15 eV/Å. A learned potential proposes how the ions follow a strain or a field, and directions in which it slides are pinned. That can leave one cell's modulus a fifth too high. The moduli are Voigt's averages, an upper bound. Neighbours are counted within 1.32 times the cation's usual distance to its three nearest anions, and their means are over the cations. The mean bond length averages each kind of bond's median. The formation energy is from the elements' crystals and molecules, whose runs had their own cutoff and k-meshes, with no correction. The electrons' responses are plain r²SCAN's. The spectrum is of independent electrons on a finer mesh, with the empty bands raised by HSE06's shift. Tauc's line is fitted where α is 30,000 to 200,000 per cm, and no gap is given where it ends well below the cells' lowest transitions. The index is at 633 nm, from ε∞ in a finite field, with that spectrum's dispersion.", "check_against_measurements": {"summary": "Against measurements on dense films and bulk glasses of oxides and oxynitrides, this method's mean error, and its root-mean-square error in a change, were: density 1% low and 5% (45 cases); Young's modulus 18% low and 21% (29 cases); index 1% high and 3% (34 cases); dielectric constant κ 3% low and 37% (76 cases); Tauc gap 13% low and 23% (31 cases, and 1 with no value). Over amorphous materials of all sorts, they were 1% high and 2% for 50 bond lengths, and 1% high and 13% for 53 coordination numbers. No formation energy or thermal conductivity was compared.", "properties": {"density": {"bar": "met", "least_change_taken_as_resolved": "12%"}, "Young's modulus": {"bar": "missed, with an error in a change of 21% (23% among films), against a bar of 11% and 64% for predicting no change", "least_change_taken_as_resolved": "26%"}, "refractive index": {"bar": "missed, with an error in a change of 4.1% among films, against a bar of 3.5% and 19% for predicting no change", "least_change_taken_as_resolved": "7%"}, "dielectric constant κ": {"bar": "missed, with an error in a change of 37% (45% among films), against a bar of 15% and 90% for predicting no change", "least_change_taken_as_resolved": "57%"}, "Tauc gap": {"bar": "missed, with an error in a change of 23%, against a bar of 9% and 39% for predicting no change", "least_change_taken_as_resolved": "26%"}, "mean bond length": {"bar": "missed, with an error in a change of 2.7% among films, against a bar of 2% and 22% for predicting no change", "least_change_taken_as_resolved": "4%"}, "mean coordination number": {"bar": "missed, with an error in a change of 13% (15% among films), against a bar of 10% and 69% for predicting no change", "least_change_taken_as_resolved": "17%"}}}, "atoms_in_the_cell": {"B": 10, "O": 63, "Si": 17, "Ti": 7}, "density_g_per_cm3": 2.511, "youngs_modulus_gpa": 53.412, "mean_coordination": 3.941, "mean_bond_length_angstrom": 1.632, "formation_energy_ev_per_atom": -2.889, "bulk_modulus_gpa": 38.637, "shear_modulus_gpa": 21.035, "failures": [], "structure_from_the_learned_potential": {"cubic_cell_side_angstrom": 10.837, "positions_angstrom": {"B": [[9.541, 5.528, 0.089], [8.04, 5.516, 4.014], [9.17, 4.12, 2.182], [8.315, 1.155, 9.955], [10.538, 8.431, 10.637], [9.155, 10.072, 8.914], [7.304, 0.903, 1.175], [0.783, 6.295, 9.971], [1.447, 1.073, 0.984], [4.643, 4.106, 7.585]], "O": [[7.23, 1.962, 9.74], [5.335, 3.371, 0.219], [8.821, 6.297, 10.057], [9.921, 2.993, 2.068], [10.151, 0.413, 2.984], [5.367, 10.262, 3.733], [2.991, 3.413, 9.961], [8.189, 5.02, 7.891], [9.977, 4.24, 6.092], [1.367, 1.819, 2.123], [5.68, 9.014, 7.3], [5.506, 7.833, 4.56], [0.428, 7.622, 9.841], [3.2, 1.626, 5.138], [7.686, 2.921, 6.522], [5.596, 3.682, 8.48], [4.109, 9.798, 1.402], [4.188, 5.729, 10.321], [6.868, 7.188, 8.678], [7.832, 9.651, 8.637], [3.088, 7.34, 5.698], [4.41, 3.386, 6.459], [9.193, 0.688, 9.068], [0.061, 5.449, 10.782], [1.705, 3.56, 6.247], [6.249, 0.612, 6.3], [7.728, 5.369, 5.338], [1.986, 1.582, 8.456], [4.395, 1.488, 2.44], [7.791, 6.7, 3.38], [3.696, 6.43, 3.204], [3.161, 4.074, 4.188], [0.389, 0.285, 0.63], [4.586, 1.432, 9.418], [1.268, 10.825, 5.84], [8.64, 4.438, 3.406], [6.329, 2.345, 4.39], [2.746, 10.479, 3.543], [9.624, 9.385, 10.2], [0.953, 7.887, 6.96], [3.692, 9.936, 5.938], [8.891, 4.908, 1.104], [7.428, 9.337, 4.923], [6.236, 8.291, 1.634], [8.519, 0.923, 5.049], [5.597, 9.1, 9.999], [5.406, 4.423, 2.856], [0.219, 2.499, 4.412], [10.167, 9.824, 7.861], [9.266, 7.368, 7.561], [2.021, 9.938, 8.209], [1.812, 5.8, 9.27], [7.254, 2.031, 1.878], [3.928, 5.243, 7.748], [8.505, 9.448, 2.67], [2.546, 1.083, 0.199], [8.496, 0.685, 0.449], [6.334, 0.01, 0.999], [3.499, 7.674, 8.548], [3.185, 4.439, 1.543], [10.65, 8.508, 1.169], [10.649, 1.854, 6.969], [9.955, 8.966, 5.419]], "Si": [[4.162, 10.73, 2.75], [3.096, 3.179, 5.533], [10.799, 1.943, 2.944], [5.548, 9.444, 0.723], [3.931, 4.263, 0.122], [0.197, 3.025, 5.953], [5.732, 2.57, 9.642], [7.204, 1.708, 5.589], [3.371, 6.145, 8.969], [2.694, 0.103, 5.11], [4.066, 7.226, 4.529], [8.402, 4.363, 6.437], [2.998, 1.805, 9.669], [3.847, 4.826, 2.955], [6.49, 8.766, 8.671], [10.294, 8.439, 6.924], [8.307, 6.486, 8.534]], "Ti": [[7.01, 8.32, 3.281], [9.033, 10.155, 4.398], [9.858, 10.163, 1.315], [5.683, 9.849, 5.684], [5.762, 2.62, 2.746], [0.819, 0.425, 7.6], [2.632, 8.598, 7.241]]}}, "structure_relaxed_by_dft": {"cubic_cell_side_angstrom": 10.845, "positions_angstrom": {"B": [[9.551, 5.524, 0.08], [8.032, 5.512, 4.013], [9.162, 4.106, 2.173], [8.329, 1.16, 9.966], [10.533, 8.439, 10.642], [9.156, 10.078, 8.917], [7.316, 0.904, 1.183], [0.791, 6.307, 9.973], [1.445, 1.082, 0.978], [4.662, 4.118, 7.594]], "O": [[7.239, 1.962, 9.757], [5.345, 3.379, 0.216], [8.836, 6.3, 10.054], [9.918, 2.976, 2.073], [10.164, 0.414, 2.993], [5.356, 10.269, 3.74], [3.0, 3.419, 9.968], [8.197, 5.026, 7.895], [9.978, 4.236, 6.097], [1.376, 1.822, 2.126], [5.674, 9.007, 7.295], [5.51, 7.846, 4.556], [0.437, 7.637, 9.856], [3.192, 1.611, 5.171], [7.688, 2.917, 6.538], [5.619, 3.688, 8.483], [4.107, 9.824, 1.394], [4.193, 5.741, 10.333], [6.875, 7.2, 8.682], [7.835, 9.662, 8.625], [3.113, 7.324, 5.734], [4.411, 3.389, 6.474], [9.2, 0.689, 9.073], [0.067, 5.456, 10.783], [1.708, 3.572, 6.247], [6.25, 0.605, 6.316], [7.718, 5.355, 5.339], [1.998, 1.599, 8.439], [4.399, 1.493, 2.439], [7.795, 6.712, 3.393], [3.686, 6.419, 3.238], [3.187, 4.039, 4.183], [0.381, 0.291, 0.628], [4.594, 1.441, 9.416], [1.253, 10.81, 5.846], [8.624, 4.433, 3.394], [6.318, 2.341, 4.409], [2.735, 10.496, 3.544], [9.608, 9.385, 10.204], [0.968, 7.91, 6.97], [3.689, 9.931, 5.935], [8.899, 4.886, 1.084], [7.424, 9.36, 4.92], [6.221, 8.307, 1.645], [8.522, 0.931, 5.048], [5.606, 9.122, 9.999], [5.423, 4.437, 2.861], [0.232, 2.498, 4.418], [10.183, 9.827, 7.87], [9.279, 7.373, 7.564], [2.046, 9.965, 8.214], [1.823, 5.815, 9.267], [7.259, 2.024, 1.9], [3.954, 5.261, 7.762], [8.505, 9.473, 2.681], [2.54, 1.089, 0.181], [8.512, 0.686, 0.454], [6.351, 0.007, 0.995], [3.511, 7.698, 8.564], [3.197, 4.444, 1.545], [10.635, 8.525, 1.17], [10.667, 1.846, 6.969], [9.957, 8.967, 5.42]], "Si": [[4.155, 10.744, 2.755], [3.102, 3.171, 5.544], [10.814, 1.944, 2.949], [5.547, 9.461, 0.719], [3.942, 4.271, 0.122], [0.201, 3.029, 5.957], [5.747, 2.579, 9.647], [7.203, 1.705, 5.604], [3.382, 6.16, 8.976], [2.681, 0.092, 5.117], [4.077, 7.22, 4.552], [8.401, 4.361, 6.445], [3.005, 1.811, 9.663], [3.857, 4.821, 2.961], [6.491, 8.777, 8.668], [10.308, 8.445, 6.928], [8.312, 6.493, 8.538]], "Ti": [[7.017, 8.325, 3.281], [9.041, 10.169, 4.403], [9.859, 10.183, 1.326], [5.685, 9.856, 5.685], [5.767, 2.625, 2.763], [0.821, 0.425, 7.615], [2.65, 8.614, 7.25]]}}, "run_times": ["melt and quench on the learned potential PET-MAD-S 1.6 (with VASP's single points, to correct its pressure), 6 runs (97 to 102 atoms): 6,799 to 8,040 s each on 4 vCPUs (AMD EPYC).", "r²SCAN+rVV10 relaxation in VASP, 6 runs (97 to 102 atoms): 301 to 1,239 s each on 16 vCPUs (AMD EPYC, Intel Xeon).", "r²SCAN response to a field in VASP, 4 runs (97 to 102 atoms): 1,457 to 2,312 s each on 16 vCPUs (AMD EPYC).", "r²SCAN response to a field in VASP (again, by damped steps, as the Born charges had missed their sum rule), 4 runs (97 to 102 atoms): 1,161 to 2,677 s each on 16 vCPUs (AMD EPYC, Intel Xeon).", "r²SCAN+rVV10 force constants in VASP, 4 runs (97 to 102 atoms): 690 to 993 s each on 16 vCPUs (AMD EPYC, Intel Xeon).", "r²SCAN+rVV10 elastic constants in VASP, 6 runs (97 to 102 atoms): 778 to 1,354 s each on 16 vCPUs (AMD EPYC, Intel Xeon).", "HSE06 levels in VASP, 4 runs (97 to 102 atoms): 119 to 219 s each on 16 vCPUs (AMD EPYC).", "r²SCAN optical spectrum in VASP, 4 runs (97 to 102 atoms): 355 to 735 s each on 16 vCPUs (AMD EPYC, Intel Xeon)."]}